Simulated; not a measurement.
{"formula": "B3N3H3Br3", "space_group": "Pnma", "property": "lattice thermal conductivity", "of": {"temperature_K": 600}, "method": {"name": "the phonons' Boltzmann equation with three-phonon, four-phonon and isotope scattering, and wave-like tunnelling between branches, on forces from r²SCAN+rVV10", "program": "The DFT code, phono3py 4.13 and FourPhonon 1.3, with our own scripts for the force constants", "known_error": "In our tests near 300 K, some in PBEsol, crystals that were too anharmonic for this method or had imaginary modes came out at 0.3 to 4 times the measured value."}, "notes": ["An element's sites are numbered in the order in which the structure lists them.", "Wavevectors q are in the reciprocal axes of the conventional cell.", "The remaining notes are on the crystal's structure and ground state.", "In a crystal of molecules, the gap in r²SCAN+rVV10 was typically 35 to 45% narrower than by G₀W₀ in our tests."], "caution": "Some of these results are doubtful; see the notes after them.", "values": {"conductivity_W_per_m_K": null}, "structure": {"cell": {"a": 14.022, "b": 13.737, "c": 4}, "sites": [["B", "4c", 0.0562, 0.25, 0.0559], ["B", "8d", 0.0749, 0.6599, 0.2123], ["N", "4c", 0.382, 0.25, 0.7984], ["N", "8d", 0.0124, 0.1606, 0.9674], ["H", "4c", 0.3195, 0.25, 0.9255], ["H", "8d", 0.0444, 0.0971, 0.0312], ["Br", "4c", 0.1752, 0.25, 0.3085], ["Br", "8d", 0.1363, 0.5394, 0.3443]], "relaxed_in": "r²SCAN+rVV10", "starting_structure": "a measured one from the Crystallography Open Database"}, "ground_state": {"method": "r²SCAN+rVV10", "program": "dft", "energy_above_hull_meV_per_atom": 70, "magnetic_order": "none"}, "notes_on_the_results": {"notes": ["The conductivity isn't settled, since the calculation gives its phonons a mean width of 21.4% of their frequencies, counting none as over 100%, which is too wide for the method, whose limit is 8%. That width may be the method's error, since the crystal has stiff bonds, with phonons up to 3536 cm⁻¹, and where such bonds swing, as in a molecular ion, this method can overstate four-phonon scattering. Without four-phonon scattering, whose calculated rates are unsure once they are so high, the mean width would be 4.2%. The fitted force constants give no imaginary phonon.", "Much of the heat would pass by tunnelling between modes, which this method overestimates in a crystal of weakly bound layers, chains or molecules. The solution itself came to 1.13 W/(m K), as a mean over directions. That and the figures below may be far off, and count as no values. In our tests, crystals that were too anharmonic mostly came out at 0.4 to 0.9 times their measured conductivities, but CuI at 4 times. The force constants were fitted to the forces in 36 randomly displaced supercells, with Born charges found by perturbation theory with r²SCAN.", "By direction, the solution came to 1.10 W/(m K) along a, 1.76 along b and 0.52 along c. The lowest isn't settled, since much of it is tunnelling between modes, which this method overestimates across weakly bound layers or chains. The middle principal value, 1.10, may be too high, since 94% of it is tunnelling between modes, which this method overestimates across weakly bound chains or molecules.", "The heat capacity is 1.90 MJ/(m³ K). In displacements as large as classical thermal motion's, the cubic forces are 20% of the harmonic ones. The strongest bonds set that figure, which says little of a loosely held atom. Over all the modes, most of which carry little heat, the phonons' widths are on average 21.4% of their frequencies, and would be 4.2% without four-phonon scattering. Four-phonon collisions make 42% of the scattering of those that carry the heat.", "Half of the heat is carried by phonons below 30 cm⁻¹, and nine tenths below 105, in a spectrum that reaches 3536 and whose widest gap runs from 1498 to 3519. Half is carried by free paths of over 1.6 nm, in modes that hold 1.5% of the heat capacity. Half is carried by phonons that are faster than 1.0 km/s, and half by those that live longer than 1.6 ps. These medians follow whichever modes still carry the heat, so more scattering can raise them.", "By frequency, in steps of 100 cm⁻¹ from zero, the shares of the heat are 90, 3, 0, 0, 0, 0, 2 and 0%, with 5% above 800. By branch, counted from the lowest at each wavevector, the first 6 carry 21, 17, 7, 9, 2 and 2%, and the other 138 together 41%.", "These are the 8 modes with the largest shares of the heat on this mesh of 99 wavevectors, each with its number of equivalent wavevectors, its frequency, speed and lifetime, and their joint share: branch 4 at q = (0, 0, 1/11), ×2, 17 cm⁻¹, 2.3 km/s, 3.7 ps, 3.6%; branch 1 at q = (1/3, 0, 0), ×2, 11 cm⁻¹, 1.0 km/s, 14 ps, 3.1%; branch 2 at q = (0, 1/3, 1/11), ×4, 18 cm⁻¹, 1.7 km/s, 2.7 ps, 2.6%; branch 1 at q = (0, 1/3, 0), ×2, 9 cm⁻¹, 1.1 km/s, 8.6 ps, 2.6%; branch 2 at q = (1/3, 0, 0), ×2, 12 cm⁻¹, 1.5 km/s, 5.1 ps, 2.6%; branch 1 at q = (1/3, 1/3, 1/11), ×8, 14 cm⁻¹, 1.1 km/s, 2.8 ps, 2.5%; branch 1 at q = (1/3, 0, 1/11), ×4, 10 cm⁻¹, 1.1 km/s, 5.1 ps, 2.3%; branch 2 at q = (0, 0, 1/11), ×2, 13 cm⁻¹, 1.5 km/s, 4.7 ps, 2.2%. The modes nearest Γ also stand for the longer waves that the mesh misses, so their shares, and those of the lowest frequencies, depend on the mesh. The four-phonon rates are sampled at random, so the lifetime and share of a mode that is scattered mostly that way can be far off.", "It would be 11% higher without four-phonon scattering, the same with one isotope of each element, and the same by relaxation times, which treat every collision as resisting the flow. Tunnelling between modes gives 91% of it, or 1.0 W/(m K), which is left out of the shares of the heat above. In grains of 100 nm, whose walls scatter every phonon, it is 1.12 W/(m K), or 99% as much. That includes 1.0 W/(m K) of tunnelling, which was calculated again with the walls' scattering added to the modes' widths. Of the heat in those grains, tunnelling aside, half is carried below 30 cm⁻¹ and nine tenths below 109, and the lowest three branches carry 44%. Tunnelling isn't calculated again for the mean values without four-phonon scattering and with one isotope of each element, but is held at 1.0 W/(m K).", "By the fitted force constants, the lowest optical mode at Γ is 14 cm⁻¹, moving the atoms mostly along b, with 79% of its kinetic energy on Br (66% on Br2 and 14% on Br1) and 11% on N; and the lowest mode of the waves that double the cell, at q = (0, 1/2, 0), is 13 cm⁻¹, moving the atoms mostly along c, with 75% of its kinetic energy on Br (49% on Br2 and 26% on Br1), 13% on N and 10% on B. Under 40 cm⁻¹ the fit can be off by tens of cm⁻¹, and can hide a weak instability. A mode can be low because its atoms are heavy, so these shares needn't show which atom is held most loosely.", "At 600 K its phonons are strongly damped. Heat then also shifts their frequencies, which is left out, and can change the value by a third or more. The widths and the four-phonon share may be too high, and the conductivity too low, since the crystal has stiff bonds, with phonons up to 3536 cm⁻¹, and where such bonds swing, as in a molecular ion, this method can overstate four-phonon scattering. Hydrogen's zero-point motion is large, and its effect on the force constants is left out. In our test, r²SCAN gave LiH 1.5 times its measured conductivity, and NaH 3 times a pressed pellet's.", "In its harmonic spectrum, by frozen waves, a mode at Γ or on the zone's boundary is too soft, beside the calculation's noise, to be sure of its frequency or that it's real."]}, "run_times": {"this_property": ["Drawing of randomly displaced supercells: 3 s on 4 vCPUs (AMD EPYC).", "r²SCAN+rVV10 single point, 40 runs: from 6 s (144 atoms, 1 k-point) to 57 s (240 atoms, 4 k-points) on 16 vCPUs, summing to 11 min.", "r²SCAN DFPT permittivity and Born charges with their ground state (48 atoms, 12 k-points, further k-points of its own for the field's response): 33 s on 16 vCPUs (Intel Xeon).", "phono3py and FourPhonon, phonon Boltzmann transport with three-phonon scattering and randomly sampled four-phonon processes, after a fit of force constants to given forces (48 atoms, 99 three-phonon q-points): 13 min on 16 vCPUs (Intel Xeon).", "Together these used 6.5 vCPU-hours."]}}